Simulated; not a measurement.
{"material": "amorphous Sn₇₈Al₂₂ oxide", "family": "amorphous oxide semiconductors", "design": {"base": "Sn", "second": "Al", "second_percent": 22, "third": null, "third_percent": 0, "fourth": null, "fourth_percent": 0}, "nominal_atomic_percent": {"Al": 7.61, "O": 65.4, "Sn": 26.99}, "method": "One cell of this glass, which learned potentials quenched from the melt and DFT then relaxed. One cell's values scatter about the glass's. Springs kept the hot anions from pairing. So fast a quench leaves more disorder than a real glass has, and the composition may really crystallise or unmix. VASP then calculated the cells in r²SCAN+rVV10 at one k-point, without spin. A cell counts as relaxed if no force is over 0.15 eV/Å. A learned potential proposes how the ions follow a strain or a field, and directions in which it slides are pinned. That can leave one cell's modulus a fifth too high. The moduli are Voigt's averages, an upper bound. Neighbours are counted within 1.32 times the cation's usual distance to its three nearest anions, and their means are over the cations. The mean bond length averages each kind of bond's median. The formation energy is from the elements' crystals and molecules, whose runs had their own cutoff and k-meshes, with no correction. The electrons' responses are plain r²SCAN's. The spectrum is of independent electrons on a finer mesh, with the empty bands raised by HSE06's shift. Tauc's line is fitted where α is 30,000 to 200,000 per cm, and no gap is given where it ends well below the cells' lowest transitions. The index is at 633 nm, from ε∞ in a finite field, with that spectrum's dispersion.", "check_against_measurements": {"summary": "Against measurements on dense films and bulk glasses of oxides and oxynitrides, this method's mean error, and its root-mean-square error in a change, were: density 1% low and 5% (45 cases); Young's modulus 18% low and 21% (29 cases); index 1% high and 3% (34 cases); dielectric constant κ 3% low and 37% (76 cases); Tauc gap 13% low and 23% (31 cases, and 1 with no value). Over amorphous materials of all sorts, they were 1% high and 2% for 50 bond lengths, and 1% high and 13% for 53 coordination numbers. No formation energy or thermal conductivity was compared.", "properties": {"density": {"bar": "met", "least_change_taken_as_resolved": "12%"}, "Young's modulus": {"bar": "missed, with an error in a change of 21% (23% among films), against a bar of 11% and 64% for predicting no change", "least_change_taken_as_resolved": "26%"}, "refractive index": {"bar": "missed, with an error in a change of 4.1% among films, against a bar of 3.5% and 19% for predicting no change", "least_change_taken_as_resolved": "7%"}, "dielectric constant κ": {"bar": "missed, with an error in a change of 37% (45% among films), against a bar of 15% and 90% for predicting no change", "least_change_taken_as_resolved": "57%"}, "mean bond length": {"bar": "missed, with an error in a change of 2.7% among films, against a bar of 2% and 22% for predicting no change", "least_change_taken_as_resolved": "4%"}, "mean coordination number": {"bar": "missed, with an error in a change of 13% (15% among films), against a bar of 10% and 69% for predicting no change", "least_change_taken_as_resolved": "17%"}}}, "atoms_in_the_cell": {"Al": 8, "O": 66, "Sn": 27}, "density_g_per_cm3": 5.969, "youngs_modulus_gpa": 127.705, "mean_coordination": 5.657, "mean_bond_length_angstrom": 2.024, "formation_energy_ev_per_atom": -2.025, "static_dielectric_constant": 15.516, "tauc_gap_ev": 2.644, "bulk_modulus_gpa": 116.613, "shear_modulus_gpa": 48.466, "hse06_gap_between_levels_at_gamma_ev": 2.453, "failures": [], "structure_from_the_learned_potential": {"cubic_cell_side_angstrom": 10.788, "positions_angstrom": {"Al": [[10.775, 4.735, 3.574], [6.24, 6.904, 7.075], [5.718, 4.367, 4.36], [5.848, 6.038, 9.989], [7.009, 8.857, 1.557], [2.162, 9.106, 8.167], [2.785, 3.515, 3.402], [5.352, 3.833, 1.542]], "O": [[9.181, 4.159, 10.036], [9.312, 10.536, 5.78], [1.746, 8.792, 4.179], [4.519, 9.649, 4.355], [9.933, 7.179, 8.774], [0.814, 0.465, 1.491], [3.635, 6.843, 5.62], [5.828, 3.888, 6.046], [7.281, 8.399, 3.73], [8.782, 2.103, 6.195], [8.848, 9.815, 8.448], [7.191, 4.085, 1.342], [8.844, 1.18, 3.632], [4.26, 10.424, 10.652], [6.766, 9.295, 10.63], [0.799, 5.049, 8.516], [3.47, 0.189, 2.162], [1.679, 10.112, 9.481], [0.964, 9.112, 6.98], [6.313, 4.355, 9.439], [2.044, 3.214, 1.815], [6.212, 6.047, 4.143], [0.99, 2.817, 10.28], [2.912, 2.069, 4.397], [4.9, 5.372, 0.706], [6.13, 10.512, 8.015], [5.004, 5.871, 7.805], [4.46, 4.127, 3.162], [4.642, 7.434, 10.114], [0.739, 2.305, 6.86], [7.63, 5.973, 6.425], [1.745, 4.76, 4.043], [9.78, 9.292, 3.526], [2.215, 5.718, 0.381], [9.403, 4.368, 7.419], [10.345, 6.694, 0.52], [8.617, 6.571, 2.499], [7.494, 6.584, 10.642], [6.783, 10.479, 2.304], [6.616, 1.338, 10.548], [2.056, 8.325, 0.951], [4.357, 2.728, 0.52], [5.904, 8.191, 5.951], [3.286, 4.094, 6.411], [1.182, 6.307, 6.238], [9.523, 7.659, 5.698], [8.815, 8.808, 0.938], [3.536, 6.852, 3.049], [2.236, 7.33, 8.652], [10.085, 4.302, 1.946], [3.392, 4.404, 8.987], [3.227, 0.189, 6.054], [9.044, 2.014, 0.997], [6.987, 2.52, 7.875], [4.117, 1.902, 7.855], [9.553, 5.096, 4.891], [0.35, 6.625, 3.29], [5.93, 2.215, 2.441], [0.891, 0.28, 4.7], [6.746, 0.221, 5.616], [6.697, 7.711, 8.552], [0.079, 2.849, 3.666], [3.931, 9.144, 7.845], [7.396, 3.707, 4.138], [5.44, 8.042, 1.949], [9.241, 1.745, 8.862]], "Sn": [[7.898, 2.536, 2.543], [5.284, 9.219, 9.347], [2.737, 2.154, 6.46], [3.73, 7.071, 1.08], [2.778, 10.705, 4.048], [7.715, 2.764, 9.865], [8.002, 0.534, 7.461], [5.065, 3.635, 7.965], [5.05, 10.071, 6.341], [5.142, 7.762, 4.01], [8.191, 6.626, 4.465], [0.057, 9.248, 5.315], [7.905, 10.282, 4.121], [0.875, 6.564, 9.874], [2.056, 6.76, 4.397], [7.856, 3.831, 6.237], [0.189, 2.36, 1.474], [5.325, 0.78, 1.171], [2.27, 10.299, 0.533], [10.325, 1.619, 5.11], [8.747, 5.354, 0.833], [8.363, 8.348, 9.655], [10.614, 3.212, 8.624], [2.931, 5.844, 7.346], [10.178, 7.937, 2.121], [10.125, 6.183, 6.979], [2.753, 3.79, 10.75]]}}, "structure_relaxed_by_dft": {"cubic_cell_side_angstrom": 10.759, "positions_angstrom": {"Al": [[10.722, 4.695, 3.537], [6.208, 6.928, 7.065], [5.659, 4.348, 4.394], [5.905, 6.054, 9.892], [6.969, 8.852, 1.62], [2.156, 9.022, 8.066], [2.783, 3.48, 3.352], [5.357, 3.822, 1.518]], "O": [[9.166, 4.17, 9.999], [9.25, 10.549, 5.838], [1.691, 8.77, 4.144], [4.487, 9.661, 4.357], [10.002, 7.35, 8.944], [0.777, 0.408, 1.427], [3.613, 6.865, 5.603], [5.969, 3.877, 6.083], [7.241, 8.407, 3.76], [8.766, 2.213, 6.224], [8.795, 9.833, 8.471], [7.202, 4.016, 1.268], [8.798, 1.191, 3.665], [4.186, 10.44, 10.544], [6.684, 9.274, 10.662], [0.8, 5.168, 8.678], [3.409, 0.088, 2.115], [1.614, 10.023, 9.364], [0.905, 8.727, 6.925], [6.357, 4.353, 9.39], [2.073, 3.101, 1.771], [6.151, 6.037, 4.159], [0.985, 2.779, 10.214], [2.924, 2.021, 4.336], [4.991, 5.364, 0.68], [6.116, 10.443, 8.008], [5.005, 5.86, 7.807], [4.442, 4.128, 3.135], [4.64, 7.409, 10.086], [0.761, 2.39, 6.824], [7.573, 6.043, 6.374], [1.734, 4.745, 3.928], [9.688, 9.293, 3.559], [2.318, 5.637, 0.426], [9.461, 4.565, 7.361], [10.371, 6.676, 0.628], [8.529, 6.569, 2.496], [7.524, 6.585, 10.617], [6.725, 10.477, 2.35], [6.641, 1.292, 10.602], [2.045, 8.204, 0.739], [4.369, 2.721, 0.463], [5.867, 8.239, 5.973], [3.375, 4.082, 6.244], [1.215, 6.046, 6.212], [9.542, 7.6, 5.705], [8.76, 8.831, 0.985], [3.462, 6.897, 3.04], [2.302, 7.278, 8.602], [10.108, 4.283, 1.892], [3.376, 4.241, 8.853], [3.09, 0.147, 6.064], [9.023, 1.972, 0.992], [6.964, 2.377, 7.998], [4.205, 1.832, 7.676], [9.396, 4.998, 4.738], [0.258, 6.615, 3.371], [5.858, 2.197, 2.422], [0.842, 0.284, 4.713], [6.669, 0.321, 5.621], [6.683, 7.655, 8.579], [0.09, 2.817, 3.637], [3.907, 9.116, 7.794], [7.298, 3.674, 4.047], [5.425, 8.012, 2.002], [9.293, 1.784, 8.843]], "Sn": [[7.83, 2.473, 2.514], [5.245, 9.187, 9.316], [2.742, 2.171, 6.397], [3.817, 6.995, 1.099], [2.728, 10.652, 4.022], [7.738, 2.728, 9.905], [7.957, 0.598, 7.501], [5.177, 3.545, 7.938], [4.992, 10.13, 6.349], [5.07, 7.745, 4.073], [8.148, 6.658, 4.47], [0.007, 9.251, 5.304], [7.816, 10.298, 4.165], [1.041, 6.735, 10.045], [2.007, 6.723, 4.403], [8.017, 4.01, 6.042], [0.192, 2.328, 1.444], [5.258, 0.762, 1.156], [2.219, 10.239, 0.442], [10.28, 1.659, 5.13], [8.749, 5.343, 0.832], [8.323, 8.39, 9.703], [10.567, 3.331, 8.598], [2.98, 5.762, 7.325], [10.082, 7.924, 2.174], [10.298, 6.413, 7.195], [2.737, 3.726, 10.664]]}}, "run_times": ["melt and quench on the learned potential PET-MAD-S 1.6, 6 runs (101 to 104 atoms): 5,962 to 11,098 s each on 4 vCPUs (AMD EPYC).", "r²SCAN+rVV10 relaxation in VASP, 6 runs (101 to 104 atoms): 336 to 3,031 s each on 16 vCPUs (AMD EPYC, Intel Xeon).", "r²SCAN response to a field in VASP, 4 runs (101 to 104 atoms): 1,099 to 1,752 s each on 16 vCPUs (AMD EPYC, Intel Xeon).", "r²SCAN+rVV10 force constants in VASP, 4 runs (101 to 104 atoms): 688 to 1,071 s each on 16 vCPUs (AMD EPYC, Intel Xeon).", "r²SCAN+rVV10 elastic constants in VASP, 6 runs (101 to 104 atoms): 899 to 1,753 s each on 16 vCPUs (AMD EPYC, Intel Xeon).", "HSE06 levels in VASP, 4 runs (101 to 104 atoms): 199 to 370 s each on 16 vCPUs (AMD EPYC, Intel Xeon).", "r²SCAN optical spectrum in VASP, 4 runs (101 to 104 atoms): 1,218 to 3,673 s each on 16 vCPUs (AMD EPYC, Intel Xeon).", "r²SCAN response to a field in VASP (again, by damped steps, as the Born charges had missed their sum rule) (104 atoms): 4,516 s on 16 vCPUs (AMD EPYC)."]}